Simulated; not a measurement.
{"formula": "GaAs", "space_group": "P6_3mc", "property": "electric field gradients and quadrupole couplings", "method": {"name": "r²SCAN", "program": "dft", "known_error": "In our tests on 74 crystals, 83 quadrupole couplings of various elements lay typically 10% from the measured ones, and within 25% four times in five, though small ones can be far off."}, "notes": ["The gradients are for atoms at rest. Vzz is the tensor's principal value of largest size. A coupling is the size of eQVzz/h, for the isotope's tabulated quadrupole moment Q (Stone, IAEA, INDC(NDS)-0833, 2021)."], "values": {"sites": {"Ga": {"Vzz_1e21_V_per_m2": 0.32, "asymmetry": 0.0, "isotope": "69Ga", "quadrupole_coupling_size_MHz": 1.34, "highest_NQR_line_MHz": 0.672}, "As": {"Vzz_1e21_V_per_m2": 1.02, "asymmetry": 0.0, "Vzz_axis": "along c (towards a neighbouring Ga)", "isotope": "75As", "quadrupole_coupling_size_MHz": 7.66, "highest_NQR_line_MHz": 3.83}}}, "structure": {"cell": {"a": 3.994, "c": 6.587}, "sites": [["Ga", "2b", "1/3", "2/3", 0], ["As", "2b", "1/3", "2/3", 0.3739]], "relaxed_in": "r²SCAN", "starting_structure": "a calculated one from the Open Quantum Materials Database"}, "ground_state": {"method": "r²SCAN", "program": "dft", "energy_above_hull_meV_per_atom": 11, "magnetic_order": "none"}, "notes_on_the_results": {"notes": ["By Löwdin's projections, As's p orbital along the axis of Vzz holds 1.21 electrons, and the two across it 1.22 each on average. These counts move charge from anions to cations, so they compare only between sites with like neighbours, and to about 0.03 electron. So small an imbalance says little about the gradient.", "The remaining notes are on the crystal's structure and ground state.", "The crystal lies 11 meV per atom above another structure of this formula, a measured one (COD 9008845) in space group F-43m.", "At its size, the gap in r²SCAN is typically 20 to 40% too narrow, by our tests, and can be under half the real one."]}, "run_times": {"this_property": ["r²SCAN single point with electric field gradients (4 atoms, 600 k-points): 4 s on 4 vCPUs (AMD EPYC).", "r²SCAN single point (4 atoms, 600 k-points): 9 s on 4 vCPUs (AMD EPYC).", "Together these used 52 vCPU-seconds."]}}